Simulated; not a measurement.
{"material": "amorphous SiO₂/largely crystalline HfO₂ with an oxide layer of 50% Be and 50% Y", "family": "dipole layers between amorphous silica and largely crystalline hafnia", "design": {"dopant": "Be", "codopant": "Y", "share": 50}, "added_cations_1e14_per_cm2": {"Be": 3.63, "Y": 3.63}, "method": "Learned potentials made this structure. NEP89 quenched the two films, and PET-MAD relaxed them, and then, with every mass set to 25 u, melted the middle of the stack at 5000 K, held it at 3200 K for 4.5 ps, cooled it to 1400 K in 9 ps and then to 100 K, and relaxed it. r²SCAN at 500 eV (PAW, Γ point, dipole correction) then relaxed it for up to 12 steps, towards 0.12 eV/Å. Atoms tagged 0 stayed where the potentials put them, and those tagged 2 moved as one body. The undoped stacks' and crystalline oxides' values were calculated beforehand in the DFT code, with the same PAW files. A threshold shift is the vacuum step of a blank, which is the same stack with a layer of HfO₂, less this stack's.", "check_against_measurements": "This method missed its check: for six elements, differences between mean shifts were 0.32 V off, where 0.25 was allowed and predicting no change gives 0.44. That supports a large change's direction, and not its size. The other quantities are unchecked. No measured shift was compared for Be. Measured with Y alone, in other stacks: −0.14 V for 0.1 nm of its oxide, and −0.22 V for 0.7 nm (Zheng et al., IEEE Transactions on Electron Devices, 2022).", "limits": "There is no silicon channel, gate metal or fixed charge, and the layer was put at the interface by hand. The potentials have no explicit long-range electrostatics. PET-MAD's energies favour large dipoles more than r²SCAN's do, so it probably exaggerates differences between layers. The slab's free faces can set its gap. The melt's height is fixed by an assumed volume for each oxide, which the added thickness mostly repeats.", "note": "This is one small glass. Its step scatters from glass to glass by 0.6 to 1.2 V, depending on the layer, so only the mean of many is a prediction. A state's shares are as the DFT code divides it among the atoms, and another division would give other shares.", "zero_of_the_shifts": "The blank only adds HfO₂ to HfO₂, which should shift nothing, yet its vacuum step lies 0.26 ± 0.05 V from that of the stack with no layer, for an unknown cause. So the zero of these shifts is unsure by about that much, and those from the blank were mostly more negative than the measured ones. This layer's mean shift is negative from the blank and positive from the stack with no layer, so the calculation doesn't show which way it moves a threshold.", "threshold_shift_of_all_cells_V": {"mean": -0.148, "standard_error": 0.07, "cells": 128, "mean_from_the_stack_with_no_layer": 0.117}, "r2SCAN": {"vacuum_step_hafnia_less_silica_eV": -2.493, "slab_gap_eV": 3.06, "highest_filled_state_shares": {"O": 0.92, "Si": 0.01, "Hf": 0.0, "Y": 0.0, "Be": 0.06}, "lowest_empty_state_shares": {"O": 0.4, "Si": 0.0, "Hf": 0.59, "Y": 0.0, "Be": 0.0}, "threshold_shift_V": 0.632, "largest_force_left_eV_per_angstrom": 0.061, "dopants": {"Be": {"effective_coordination_number": 2.81, "oxygen_bond_angstrom": 1.562, "share_of_its_oxygens_on_Si": 0.44, "share_of_its_oxygens_on_Hf": 0.33}, "Y": {"effective_coordination_number": 5.13, "oxygen_bond_angstrom": 2.283, "share_of_its_oxygens_on_Si": 0.71, "share_of_its_oxygens_on_Hf": 0.38}}, "Si_O_Si_bridges": 40, "oxygens_on_one_Si": 16, "O_O_bonds": 0}, "structure_from_the_learned_potentials": {"cell_angstrom": [10.5, 10.5, 28.0], "elements": "O O O O Si O Si O O O O O Si O O Si Si Si O Si Si O O O Si O Si O O Si O O O Si O O O O O Si Si O O Si O O O O O Si Si O O O O O O Si Si O Si O O O Si Si O O Si O O Si O Hf Hf O O O O O O O O O O O O Hf O O Hf Hf O O O Hf Hf O O Hf O Hf Hf O Hf Hf Hf Hf O O Hf O Hf O O O O O O O O O O Hf O O O O Hf Hf Hf Hf O O O O Hf O Hf O O Hf O O O Y Y O O O O O O Be Be Be O O O Y Y Be", "tags": "010011110010000101000110111100010010000011101100100010111111000110101101212112222211122112221222111211121121112222121111211121222112122222212111111111111111111111", "positions_angstrom": [[7.958, 3.794, 7.454], [6.037, 8.568, 9.913], [5.118, 6.359, 5.154], [9.864, 5.05, 5.903], [2.874, 9.713, 9.373], [3.084, 3.788, 9.317], [2.459, 6.637, 15.463], [6.096, 0.132, 15.358], [9.252, 0.925, 7.605], [0.346, 1.408, 5.472], [4.785, 3.994, 11.52], [6.62, 9.999, 7.468], [1.799, 3.466, 8.416], [5.679, 4.941, 7.242], [5.818, 0.955, 5.294], [10.267, 7.553, 11.908], [1.825, 1.175, 6.15], [6.19, 8.611, 11.53], [1.164, 7.209, 6.36], [4.845, 2.131, 5.845], [5.746, 4.946, 5.61], [6.415, 3.568, 9.515], [6.841, 2.217, 11.856], [1.703, 10.051, 6.155], [2.261, 5.74, 12.714], [4.855, 9.03, 12.385], [7.7, 6.217, 11.43], [7.351, 4.691, 11.677], [5.318, 7.782, 7.483], [0.31, 5.913, 6.934], [3.46, 8.271, 5.809], [1.396, 2.997, 14.159], [8.858, 8.914, 8.634], [5.643, 9.071, 8.416], [2.866, 8.79, 10.725], [2.117, 8.838, 8.234], [7.311, 4.863, 5.145], [4.976, 3.59, 5.093], [1.847, 2.175, 7.438], [2.095, 8.552, 6.635], [9.254, 7.446, 9.177], [0.794, 1.841, 11.831], [7.618, 0.523, 9.741], [9.296, 1.217, 5.976], [8.946, 6.692, 12.337], [2.568, 5.492, 14.315], [4.357, 10.012, 8.734], [9.771, 6.56, 7.96], [8.006, 6.658, 9.896], [6.4, 3.652, 7.926], [5.002, 7.804, 5.883], [8.697, 2.614, 5.399], [10.417, 7.549, 10.296], [8.28, 0.032, 5.426], [10.072, 0.429, 10.027], [0.661, 2.855, 9.46], [3.502, 6.824, 12.412], [8.869, 0.048, 8.902], [7.232, 9.439, 15.365], [0.962, 6.646, 12.536], [6.719, 10.214, 5.83], [3.318, 1.574, 5.572], [5.481, 2.404, 7.355], [2.237, 4.339, 11.917], [0.843, 1.46, 10.266], [8.514, 4.124, 5.957], [2.161, 0.604, 9.788], [6.064, 8.851, 5.206], [6.284, 3.528, 11.139], [7.401, 9.431, 12.08], [1.253, 4.799, 7.667], [3.318, 8.506, 12.243], [6.298, 2.456, 21.083], [8.843, 9.481, 18.756], [7.763, 2.454, 22.476], [7.64, 0.658, 18.94], [10.174, 4.172, 19.242], [1.045, 5.956, 21.086], [1.045, 9.461, 21.083], [1.048, 2.459, 21.093], [9.021, 9.469, 20.885], [3.809, 7.71, 22.842], [7.479, 9.454, 17.065], [7.343, 2.461, 17.181], [2.284, 5.897, 16.94], [6.615, 4.202, 22.905], [3.772, 9.47, 20.886], [1.006, 0.764, 17.47], [2.268, 9.426, 17.182], [3.807, 4.208, 22.853], [5.185, 7.704, 21.376], [7.768, 5.953, 22.475], [10.271, 5.943, 17.381], [1.37, 7.709, 22.895], [9.023, 2.457, 20.894], [5.179, 0.706, 21.375], [6.192, 4.237, 17.411], [6.492, 7.94, 15.288], [2.416, 0.726, 18.961], [10.429, 0.709, 21.378], [4.933, 0.764, 19.168], [6.2, 7.64, 17.507], [3.548, 9.448, 18.792], [6.62, 7.704, 22.901], [3.588, 5.958, 18.789], [6.202, 0.762, 17.483], [7.768, 9.458, 22.472], [3.537, 2.475, 18.752], [1.419, 0.589, 15.43], [10.169, 0.67, 19.18], [2.517, 5.956, 22.472], [6.295, 9.456, 21.086], [2.516, 2.458, 22.48], [9.055, 4.208, 22.849], [2.375, 4.285, 18.993], [1.364, 0.706, 22.904], [2.155, 2.542, 17.204], [4.851, 2.425, 17.139], [10.146, 7.77, 19.226], [5.384, 4.217, 15.364], [9.054, 0.706, 22.85], [7.406, 5.933, 17.141], [4.931, 4.171, 19.137], [8.754, 5.937, 18.752], [6.612, 0.706, 22.901], [4.894, 9.46, 17.285], [3.806, 0.709, 22.849], [1.367, 4.21, 22.907], [10.432, 7.709, 21.373], [8.747, 2.448, 18.747], [0.896, 7.757, 17.593], [10.431, 4.206, 21.381], [7.651, 7.73, 18.927], [9.022, 5.959, 20.889], [9.06, 7.71, 22.842], [3.775, 5.954, 20.889], [2.516, 9.461, 22.47], [3.772, 2.461, 20.894], [5.18, 4.203, 21.38], [2.391, 7.635, 18.962], [6.296, 5.952, 21.09], [0.888, 4.157, 17.621], [4.926, 7.718, 19.223], [3.826, 7.48, 15.288], [7.662, 4.209, 18.958], [3.748, 10.016, 15.228], [5.283, 6.202, 14.225], [1.126, 7.579, 15.468], [6.367, 7.012, 12.031], [2.544, 9.213, 13.465], [10.175, 2.487, 17.3], [3.708, 1.718, 14.939], [10.3, 9.033, 12.475], [2.135, 1.954, 14.894], [3.446, 3.998, 10.78], [4.597, 2.82, 15.524], [4.943, 6.015, 17.317], [8.618, 9.73, 14.67], [10.225, 9.445, 17.197], [0.281, 9.445, 14.496], [8.336, 0.752, 11.712], [1.412, 2.994, 12.687]]}, "structure_after_r2SCAN": {"cell_angstrom": [10.5, 10.5, 28.0], "elements": "O O O O Si O Si O O O O O Si O O Si Si Si O Si Si O O O Si O Si O O Si O O O Si O O O O O Si Si O O Si O O O O O Si Si O O O O O O Si Si O Si O O O Si Si O O Si O O Si O Hf Hf O O O O O O O O O O O O Hf O O Hf Hf O O O Hf Hf O O Hf O Hf Hf O Hf Hf Hf Hf O O Hf O Hf O O O O O O O O O O Hf O O O O Hf Hf Hf Hf O O O O Hf O Hf O O Hf O O O Y Y O O O O O O Be Be Be O O O Y Y Be", "tags": "010011110010000101000110111100010010000011101100100010111111000110101101212112222211122112221222111211121121112222121111211121222112122222212111111111111111111111", "positions_angstrom": [[7.958, 3.794, 7.454], [6.114, 8.614, 9.897], [5.118, 6.359, 5.154], [9.864, 5.05, 5.903], [2.867, 9.759, 9.318], [3.134, 3.758, 9.246], [2.784, 6.797, 15.083], [6.361, 0.303, 14.906], [9.252, 0.925, 7.605], [0.346, 1.408, 5.472], [4.809, 3.972, 11.499], [6.62, 9.999, 7.468], [1.799, 3.466, 8.416], [5.679, 4.941, 7.242], [5.818, 0.955, 5.294], [10.347, 7.44, 11.854], [1.825, 1.175, 6.15], [6.252, 8.68, 11.497], [1.164, 7.209, 6.36], [4.845, 2.131, 5.845], [5.746, 4.946, 5.61], [6.452, 3.569, 9.52], [6.912, 2.242, 11.881], [1.703, 10.051, 6.155], [2.39, 5.705, 12.515], [4.876, 9.08, 12.292], [7.739, 6.218, 11.374], [7.298, 4.736, 11.717], [5.318, 7.782, 7.483], [0.31, 5.913, 6.934], [3.46, 8.271, 5.809], [1.54, 3.21, 14.107], [8.858, 8.914, 8.634], [5.643, 9.071, 8.416], [2.852, 8.796, 10.607], [2.117, 8.838, 8.234], [7.311, 4.863, 5.145], [4.976, 3.59, 5.093], [1.847, 2.175, 7.438], [2.095, 8.552, 6.635], [9.275, 7.449, 9.159], [0.833, 1.838, 11.856], [7.667, 0.501, 9.814], [9.296, 1.217, 5.976], [8.994, 6.632, 12.288], [2.925, 5.532, 14.07], [4.357, 10.012, 8.734], [9.771, 6.56, 7.96], [8.016, 6.654, 9.853], [6.4, 3.652, 7.926], [5.002, 7.804, 5.883], [8.697, 2.614, 5.399], [10.467, 7.448, 10.246], [8.28, 0.032, 5.426], [10.117, 0.436, 10.022], [0.682, 2.88, 9.492], [3.544, 6.831, 12.097], [8.887, 0.053, 8.918], [7.532, 9.648, 14.846], [1.017, 6.504, 12.487], [6.719, 10.214, 5.83], [3.318, 1.574, 5.572], [5.481, 2.404, 7.355], [2.288, 4.29, 11.76], [0.867, 1.472, 10.275], [8.514, 4.124, 5.957], [2.193, 0.655, 9.768], [6.064, 8.851, 5.206], [6.316, 3.517, 11.138], [7.396, 9.483, 12.196], [1.253, 4.799, 7.667], [3.365, 8.494, 12.067], [6.688, 2.566, 20.607], [9.198, 9.604, 18.268], [8.153, 2.563, 21.999], [8.018, 0.772, 18.487], [10.568, 4.271, 18.762], [1.435, 6.066, 20.61], [1.435, 9.57, 20.606], [1.438, 2.569, 20.616], [9.411, 9.579, 20.409], [4.199, 7.82, 22.365], [7.837, 9.63, 16.567], [7.714, 2.575, 16.738], [2.658, 6.096, 16.576], [7.005, 4.311, 22.429], [4.162, 9.58, 20.41], [1.385, 0.867, 17.063], [2.601, 9.519, 16.796], [4.197, 4.318, 22.376], [5.575, 7.814, 20.9], [8.158, 6.063, 21.998], [10.64, 6.041, 16.927], [1.76, 7.818, 22.418], [9.413, 2.567, 20.417], [5.569, 0.816, 20.899], [6.588, 4.342, 16.944], [6.873, 8.114, 14.849], [2.814, 0.85, 18.519], [10.819, 0.819, 20.901], [5.325, 0.869, 18.717], [6.588, 7.774, 16.986], [3.935, 9.548, 18.332], [7.01, 7.814, 22.425], [3.989, 6.076, 18.302], [6.565, 0.872, 17.031], [8.158, 9.568, 21.995], [3.912, 2.594, 18.279], [1.8, 0.717, 15.061], [10.549, 0.767, 18.731], [2.907, 6.066, 21.995], [6.685, 9.565, 20.61], [2.906, 2.567, 22.004], [9.445, 4.318, 22.372], [2.762, 4.39, 18.478], [1.753, 0.816, 22.428], [2.539, 2.631, 16.723], [5.207, 2.499, 16.677], [10.512, 7.883, 18.775], [5.79, 4.24, 14.936], [9.444, 0.815, 22.374], [7.781, 6.032, 16.672], [5.323, 4.301, 18.654], [9.133, 6.051, 18.27], [7.002, 0.816, 22.424], [5.249, 9.572, 16.819], [4.195, 0.819, 22.372], [1.757, 4.32, 22.43], [10.822, 7.819, 20.897], [9.125, 2.561, 18.282], [1.286, 7.865, 17.201], [10.821, 4.315, 20.904], [8.037, 7.863, 18.409], [9.412, 6.069, 20.413], [9.449, 7.82, 22.366], [4.165, 6.064, 20.413], [2.906, 9.571, 21.994], [4.162, 2.571, 20.418], [5.57, 4.312, 20.904], [2.782, 7.741, 18.574], [6.686, 6.062, 20.613], [1.254, 4.252, 17.101], [5.327, 7.812, 18.736], [4.13, 7.642, 14.854], [8.051, 4.325, 18.499], [4.072, 10.175, 14.714], [5.524, 6.174, 13.912], [1.42, 7.669, 15.097], [6.433, 7.074, 11.956], [2.602, 9.265, 13.241], [10.548, 2.573, 16.853], [4.003, 1.887, 14.469], [10.391, 8.927, 12.363], [2.447, 2.165, 14.69], [3.507, 3.942, 10.694], [4.985, 2.88, 15.067], [5.314, 6.139, 16.767], [8.89, 10.207, 14.232], [10.572, 9.55, 16.72], [0.54, 9.611, 14.234], [8.426, 0.783, 11.795], [1.455, 3.059, 12.63]]}, "run_times": ["melt and quench of 2 cells with the learned potential PET-MAD, 64 runs (162 atoms): 2,547 to 5,842 s each on 4 vCPUs (AMD EPYC, Intel Xeon).", "r²SCAN relaxation, 128 runs (162 atoms): 96 to 943 s each on 16 vCPUs (AMD EPYC, Intel Xeon).", "HSE06 single point, 4 runs (162 atoms): 410 to 901 s each on 16 vCPUs (AMD EPYC, Intel Xeon)."]}